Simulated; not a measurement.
{"material": "amorphous Zr₅₇Sc₃₅Sr₈ oxide", "nominal_atomic_percent": {"O": 63.57, "Sc": 12.75, "Sr": 2.91, "Zr": 20.77}, "how_its_cells_were_made": "The learned potential PET-MAD-S 1.6 cooled 6 melts of about 99 atoms (starting temperature 3700 to 4100 K) at 81 to 90 K/ps, with its pressure corrected to DFT's, to 45% of their starting temperature, and then to 300 K in a few ps. VASP, in r²SCAN+rVV10 without spin, then relaxed each glass's atoms and volume at 0 K. Springs kept the hot anions from pairing. So fast a quench leaves more disorder than a real glass has, and the composition may really crystallise or unmix.", "cell": "Number 6 of 6. One cell's values scatter about the glass's.", "atoms_in_the_cell": {"O": 65, "Sc": 14, "Sr": 2, "Zr": 21}, "structure": {"method": "A learned potential's quench, last relaxed in r²SCAN+rVV10 by our DFT code.", "cubic_cell_side_angstrom": 10.895, "positions_angstrom": {"O": [[7.82, 2.6, 0.11], [9.1, 6.42, 6.01], [9.26, 6.19, 9.52], [8.33, 10.26, 6.63], [9.32, 1.21, 2.16], [3.13, 1.68, 9.39], [1.28, 5.37, 10.63], [2.72, 1.47, 6.39], [3.48, 3.4, 0.43], [1.57, 6.78, 4.61], [5.13, 8.59, 2.13], [1.53, 9.81, 5.27], [6.87, 8.28, 5.6], [5.44, 10.78, 6.48], [7.87, 8.17, 2.3], [5.74, 7.58, 7.87], [9.43, 9.51, 3.99], [0.52, 1.25, 4.25], [3.61, 5.7, 9.42], [9.28, 0.61, 9.57], [2.41, 5.46, 2.13], [5.61, 2.11, 9.59], [9.87, 3.67, 5.64], [6.03, 10.36, 9.17], [2.41, 3.78, 8.14], [4.15, 3.54, 4.42], [10.84, 0.63, 7.23], [6.04, 5.09, 6.06], [3.6, 0.58, 4.02], [4.74, 5.94, 0.86], [3.71, 10.71, 0.21], [4.85, 5.98, 3.52], [0.82, 2.4, 0.22], [1.15, 0.01, 1.34], [4.73, 2.98, 7.45], [3.87, 8.2, 10.26], [3.58, 6.11, 6.45], [0.45, 5.96, 7.26], [10.82, 4.23, 3.17], [0.04, 2.97, 8.41], [8.48, 3.9, 8.25], [5.78, 3.35, 2.37], [8.67, 8.66, 8.89], [7.68, 5.83, 0.82], [0.84, 8.54, 9.25], [1.68, 3.91, 5.36], [6.1, 4.75, 9.22], [3.14, 10.16, 7.88], [7.42, 1.65, 7.66], [2.3, 2.73, 2.42], [10.12, 6.92, 1.15], [7.1, 0.55, 3.55], [9.14, 1.27, 5.36], [3.94, 8.4, 5.06], [10.02, 6.61, 3.72], [9.85, 4.25, 0.74], [6.85, 0.1, 0.84], [9.52, 9.66, 0.7], [0.95, 0.23, 9.58], [2.48, 7.98, 1.83], [8.17, 3.52, 3.14], [10.52, 8.83, 6.86], [6.57, 7.92, 10.81], [7.39, 5.96, 3.54], [6.86, 2.75, 5.46]], "Sc": [[3.95, 4.14, 2.28], [6.91, 9.21, 7.58], [0.77, 4.76, 8.8], [7.24, 2.04, 1.96], [2.46, 9.69, 9.73], [9.65, 7.08, 7.73], [5.37, 6.67, 9.57], [4.67, 0.8, 8.24], [9.44, 2.37, 7.22], [8.22, 10.15, 2.38], [8.41, 7.65, 4.5], [2.58, 1.43, 0.68], [5.36, 7.04, 5.98], [8.29, 4.48, 10.23]], "Sr": [[0.3, 8.68, 2.41], [1.98, 7.86, 6.92]], "Zr": [[7.14, 0.68, 5.56], [9.16, 5.46, 2.29], [2.35, 2.11, 4.34], [10.33, 9.95, 8.61], [3.47, 10.35, 5.6], [5.31, 9.57, 0.4], [6.35, 4.21, 4.16], [1.58, 1.69, 8.11], [3.45, 4.22, 6.28], [7.29, 1.06, 9.8], [6.2, 6.9, 2.0], [6.66, 3.67, 7.44], [0.93, 4.1, 1.3], [3.14, 7.19, 3.54], [9.82, 2.51, 3.92], [2.86, 6.56, 0.33], [4.15, 3.66, 9.48], [10.48, 10.44, 5.48], [0.01, 5.44, 5.19], [8.73, 7.72, 0.01], [10.47, 0.75, 0.49]]}}, "density": {"method": "The volume that VASP's r²SCAN+rVV10 gave after the learned potential's quench.", "known_error": "It was 4% from the measured density (root mean square) in 45 oxide glasses and dense films.", "g_per_cm3": 4.83}, "thermal_conductivity": {"method": "Calculated by the harmonic theory of Allen and Feldman, in r²SCAN+rVV10 without spin, by our plane-wave PAW DFT code. That relaxed the cell's atoms again at its volume, to 0.003 eV/Å, and found its force constants by perturbation theory, at 500 eV and Γ. They were interpolated to 4×4×4 wavevectors, with the long-ranged forces of the Born charges. A mode's diffusivity sums its couplings to the others by the heat flux, and we gave that sum's delta function a Gaussian's standard deviation of 1.1 meV, which is four spacings of the lower half of the modes. The modes have Bose–Einstein statistics, and the structure is frozen at every temperature. Anharmonicity, the long free paths of sound waves, any electrons' heat and a film's interfaces are left out.", "known_error": "It usually reads low, and it failed its check on films. For about 55 bulk oxide glasses at room temperature, it gave a median 0.8 of the measured value, and 0.65 to 1.1 for eight in ten. About a quarter of those were measured as diffusivities, which we multiplied by our own heat capacities. For 19 oxide and nitride films the median was 0.8 too, but that range was 0.5 to 1.6, and it predicted the changes between one laboratory's films no better than assuming none. In–Zn and In–Ga–Zn oxides read 0.45 to 0.75, and no oxide of Hf or Zr could be checked. Other temperatures are nearly unchecked, and the cold values can be much lower still, as Si₃N₄'s was at 100 K.", "at_300_k_w_per_m_k": 1.02, "along_x_y_and_z_at_300_k_w_per_m_k": [1.02, 1.02, 1.01], "by_temperature_w_per_m_k": {"100 K": 0.484, "150 K": 0.697, "200 K": 0.845, "250 K": 0.946, "300 K": 1.02, "400 K": 1.1, "500 K": 1.15, "600 K": 1.17}}, "dielectric_response": {"method": "Perturbation theory in r²SCAN+rVV10 by our DFT code, on a shifted 2×2×2 mesh, with the ions' part from the harmonic modes at Γ. One soft mode can dominate that part in a cell.", "known_error": "These weren't themselves checked against measurements. In 356 oxide cells both constants were a median 2% above those of a method in VASP, whose static constant erred by about 25% against measured oxides. That one was 1.6 to 1.8 times too high for five of nine films with much La or Zr, and only 0.4 to 0.6 of the four highest measured constants, those of Nb₂O₅, SrTa₂O₆, LaLuO₃ and a bismuth borate.", "electronic_dielectric_constant": 4.42, "static_dielectric_constant": 22.7, "mean_born_charges_e": {"O": -2.52, "Sc": 3.84, "Sr": 2.56, "Zr": 5.01}}, "run_times": ["r²SCAN+rVV10 relaxation, perturbation theory with a field and Allen–Feldman sums in our DFT code (102 atoms): 617 s on 16 vCPUs (AMD EPYC)."]}